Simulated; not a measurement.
{"formula": "Sr2MgAsP", "space_group": "Cmc2_1", "property": "Bader charges", "method": {"name": "r²SCAN+rVV10, with Bader's analysis of the density", "program": "our DFT code", "known_error": "In our tests on over 100 crystals, our DFT code's and VASP's mean charges of an element differed by 0.01 e in the median, and by about 0.3 e at most, in perchlorates, where our DFT code's match a calculation with all the electrons."}, "notes": ["Sites are numbered by element in the order of the structure's list, and are given only where an element's atoms differ by 0.05 e or more.", "A Bader charge is not an oxidation state: in a salt it's usually smaller, and in an alloy it also counts how the atoms share the space.", "Our own script averages the atoms' charges, and gives any maximum of the density on a bond between two like atoms of a non-metal or metalloid to those atoms.", "The remaining notes are on the crystal's structure and ground state.", "The gap in r²SCAN+rVV10 is typically 20 to 30% too narrow, by our tests."], "values": {"mean_charges_e": {"Sr": 1.41, "Mg": 1.56, "As": -2.19, "P": -2.18}, "charges_of_unlike_sites_e": {"Sr1": 1.37, "Sr2": 1.44}, "mean_basin_volumes_Å3": {"Sr": 20.6, "Mg": 7.0, "As": 48.4, "P": 40.8}}, "structure": {"cell": {"a": 4.393, "b": 16.677, "c": 7.501}, "sites": [["Sr", "4a", 0, 0.0354, 0], ["Sr", "4a", 0, 0.2008, 0.3241], ["Mg", "4a", 0, 0.4062, 0.1461], ["As", "4a", 0, 0.1717, 0.7322], ["P", "4a", 0, 0.4426, 0.7973]], "relaxed_in": "r²SCAN+rVV10", "starting_structure": "a calculated one from the Open Quantum Materials Database"}, "ground_state": {"method": "r²SCAN+rVV10", "program": "our DFT code", "energy_above_hull_meV_per_atom": 10, "magnetic_order": "none"}, "notes_on_the_results": {"notes": ["The remaining notes are on the crystal's structure and ground state.", "The crystal lies 10 meV per atom above another structure of this formula, one from OQMD in space group Cmc2_1 too but with its atoms arranged differently."]}, "run_times": {"this_property": ["Our DFT code, r²SCAN+rVV10 single point with Bader charges (10 atoms, 160 k-points): 34 s on 4 vCPUs (AMD EPYC)."]}}